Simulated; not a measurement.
{"formula": "GeTe", "space_group": "R-3m", "property": "plasma frequency and Fermi velocity", "method": {"name": "r²SCAN+rVV10", "program": "The DFT code and BoltzTraP2 26.3.1", "known_error": "In our tests on 28 metals, its plasma frequencies missed the measured ones by 13% in the median and were mostly too high, most of all in the magnets Fe and FeSn, at 1.7 and 2.6 times the measured."}, "notes": ["BoltzTraP2 interpolated the bands from 1513 irreducible k-points. The sums over the Fermi surface are at 300 K, without spin–orbit coupling. The plasma frequency is Drude's, unscreened. All electrons are taken to have one mean free path λ, which isn't calculated. Correlations that make electrons heavier are left out."], "caution": "Some of these results are doubtful; see the notes after them.", "structure": {"cell": {"a": 4.002, "c": 24.623}, "sites": [["Ge", "6c", 0, 0, 0.204], ["Te", "6c", 0, 0, 0.4024]], "relaxed_in": "r²SCAN+rVV10", "starting_structure": "a calculated one from the Alexandria database"}, "values": {"plasma_frequency_eV": 0.9, "rms_fermi_velocity_1e5_m_per_s": 3.85, "resistivity_times_mean_free_path_1e-16_ohm_m2": 248, "lowest_plasma_frequency_eV": 0.72, "highest_plasma_frequency_eV": 0.97, "resistivity_times_mean_free_path_along_best_axis_1e-16_ohm_m2": 223, "resistivity_times_mean_free_path_along_worst_axis_1e-16_ohm_m2": 321}, "ground_state": {"method": "r²SCAN+rVV10", "program": "dft", "energy_above_hull_meV_per_atom": 0, "magnetic_order": "none"}, "notes_on_the_results": {"notes": ["The plasma frequency is 0.97 eV in the ab plane and 0.72 along c, with a root mean square of 0.90. On their own k-mesh, these sums have 0.059 states per eV and atom at the Fermi level.", "The resistivity times λ is 223 × 10⁻¹⁶ Ω m² in the ab plane and 321 along c, with a harmonic mean of 248.", "In this method it has few carriers, whose number rests on a slight overlap of the bands, so these figures are only rough."]}, "run_times": {"this_property": ["r²SCAN+rVV10 single point with band energies, 2 runs (4 atoms, 400 k-points): 14 s (bands at 80 k-points) and 19 s (bands at 213 k-points) on 4 vCPUs (AMD EPYC).", "r²SCAN+rVV10 single point with band energies, 5 runs (4 atoms, 400 k-points): from 6 s (bands at 320 k-points) to 14 s (bands at 1,513 k-points) on 16 vCPUs (AMD EPYC), summing to 49 s.", "BoltzTraP2, band interpolation and Boltzmann transport, 4 runs (4 atoms, 2 bands): from 4 s (80 irreducible k-points) to 18 s (1,513 irreducible k-points) on 4 vCPUs (AMD EPYC), summing to 31 s.", "Together these used 17 vCPU-minutes."]}}